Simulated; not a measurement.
{"subject": "Segregation of Ru in place of Al to the Σ5 (310)[001] symmetric tilt boundary of RuAl (CsCl type)", "series": ["Guests in place of Al at the Σ5 (310)[001] symmetric tilt boundary of RuAl (CsCl type), in which the guest changes", "Ru in place of Al at the grain boundaries of RuAl (CsCl type), in which the boundary changes"], "method": "Plane-wave PAW r²SCAN, at a cutoff of 450 eV, with no spin–orbit coupling, zero-point energy or entropy. The periodic cell has 156 sites and one guest for every 0.84 nm² of the boundary, 8.9 Å from its images. Its size is fixed, and its second boundary, whose atoms are held, is 12.5 Å away. The learned potential PET-MAD proposed forms at the boundary from 46 starts. r²SCAN relaxed 6 of those forms, mostly the likeliest to be lowest. The perfect crystal, in a cell of 128 sites, was searched likewise. A guest beside a vacancy wasn't tried, and a large one may lie lower there. Relaxations ran to 0.015 eV/Å, looser than the program's default, on 4 k-points with a Gaussian smearing of 0.25 eV. Each energy is a single point on 26 k-points, at a smearing of 0.15 eV, with a search for lower electronic states, extrapolated to no smearing. In those the program solves a few k-points and interpolates to the rest, which isn't its default, and the search's trials take a coarser mesh. The other cells' meshes are about as dense. The other methods are such single points on r²SCAN's lowest structures, scaled to their own volume of RuAl: PBEsol (360 eV, lengths × 0.9975) and RPBE (360 eV, lengths × 1.0131). Neighbours are an element's atoms up to 1.25 times as far as its nearest. A segregation energy is a form's energy less that of the guest's lowest form in the perfect crystal, so a negative one means that the boundary binds it. Whether the guest would dissolve or precipitate isn't tested.", "known_errors": "In our tests on 6 cases in conducting compounds, twice the area moved the lowest segregation energy by 0.03 eV on average (3% of the mean size, and at most 0.05 eV), and the change in the work of separation by 0.02 eV on average (2% of the mean size, and at most 0.03 eV). Harder searches on other potentials found a form over 0.05 eV lower, in the bulk or at the boundary, in 1 of 20 random cases, and on the faces in 1 of 20. The wider cells were of NiAl, RuAl and TiN, the searches were in those, ZrN and TaN, and neither had a silicide or an antisite.", "lab_check": "Too few measurements could be compared to pass or fail our segregation energies in conducting compounds. Against the only one, a loosely measured free energy in NiAl, r²SCAN bound the guest too strongly, by 438% of the measured size.", "clean_boundary": {"method": "r²SCAN", "crystal": "CsCl type", "sigma": 5, "disorientation_deg": 36.87, "energy_J_m2": 1.424, "excess_volume_A": 0.25, "work_of_separation_J_m2": 3.66, "roomiest_hole_radius_A": 2.05, "roomiest_hole_radius_in_the_bulk_A": 1.67, "repeat_in_coincidence_cells": 1, "found_by": "A search of 759 trials on interatomic potentials, ranked by the learned PET-MAD, varied the grains' slide, the boundary's number of atoms and its repeat, at the crystal's composition. r²SCAN relaxed the lowest candidates, and this is the lowest of those that ended soundly, or the simplest that ties with it."}, "in_the_perfect_crystal": [{"form": "in place of Al", "r²SCAN": {"site_without_the_guest": {"neighbours": "8 Ru at a mean 2.58 Å and 6 Al at a mean 2.98 Å", "Voronoi_volume_A3": 13.3}, "guest_to_neighbours_A": {"Ru": [2.59, 2.59, 2.59, 2.59, 2.59, 2.59, 2.6, 2.6], "Al": [2.99, 2.99, 2.99, 2.99, 2.99, 2.99]}, "guest_Voronoi_volume_A3": 13.4, "largest_move_of_the_host_A": 0.03, "guest_Bader_charge_e": 0.07, "guest_Hirshfeld_moment_muB": 1.43}, "PBEsol": {"guest_Hirshfeld_moment_muB": 1.18}, "RPBE": {"guest_Hirshfeld_moment_muB": 1.3}}], "at_the_boundary": [{"form": "in place of Al, 0.6 Å from the plane (the roomiest site)", "such_places_per_nm2": 3.55, "r²SCAN": {"site_without_the_guest": {"neighbours": "4 Ru at a mean 2.52 Å and 6 Al at a mean 2.82 Å", "Voronoi_volume_A3": 15.2}, "guest_to_neighbours_A": {"Al": [2.39, 2.52, 2.77, 2.91, 2.91], "Ru": [2.63, 2.63, 2.73, 2.73, 3.14, 3.14]}, "guest_Voronoi_volume_A3": 15.3, "largest_move_of_the_host_A": 0.1, "guest_Bader_charge_e": -0.89, "guest_Hirshfeld_moment_muB": 0.0, "segregation_energy_eV": -0.43}, "PBEsol": {"guest_Hirshfeld_moment_muB": 0.0}, "RPBE": {"guest_Hirshfeld_moment_muB": 0.0}}, {"form": "in place of Al, 0.9 Å from the plane", "such_places_per_nm2": 3.55, "r²SCAN": {"site_without_the_guest": {"neighbours": "7 Ru at a mean 2.54 Å and 5 Al at a mean 2.97 Å", "Voronoi_volume_A3": 13.5}, "guest_to_neighbours_A": {"Al": [2.54, 2.83, 2.84, 2.98, 3.01], "Ru": [2.55, 2.55, 2.61, 2.62, 2.64, 2.64, 2.76]}, "guest_Voronoi_volume_A3": 14.0, "largest_move_of_the_host_A": 0.19, "guest_Bader_charge_e": -0.56, "guest_Hirshfeld_moment_muB": 0.41, "segregation_energy_eV": -0.01}}, {"form": "in place of Al, 2.0 Å from the plane", "such_places_per_nm2": 3.55, "r²SCAN": {"site_without_the_guest": {"neighbours": "6 Ru at a mean 2.54 Å and 6 Al at a mean 2.91 Å", "Voronoi_volume_A3": 13.8}, "guest_to_neighbours_A": {"Al": [2.46, 2.92, 2.96, 2.96, 2.96, 2.98], "Ru": [2.53, 2.53, 2.57, 2.57, 2.74, 2.74]}, "guest_Voronoi_volume_A3": 14.3, "largest_move_of_the_host_A": 0.15, "guest_Bader_charge_e": -0.6, "guest_Hirshfeld_moment_muB": 1.02, "segregation_energy_eV": 0.3}}, {"form": "in place of Al, 2.6 Å from the plane", "such_places_per_nm2": 3.55, "r²SCAN": {"site_without_the_guest": {"neighbours": "8 Ru at a mean 2.59 Å and 5 Al at a mean 2.97 Å", "Voronoi_volume_A3": 13.4}, "guest_to_neighbours_A": {"Ru": [2.57, 2.57, 2.57, 2.57, 2.58, 2.58, 2.75, 2.76, 3.19], "Al": [2.79, 2.98, 2.99, 3.04, 3.09]}, "guest_Voronoi_volume_A3": 13.7, "largest_move_of_the_host_A": 0.15, "guest_Bader_charge_e": 0.04, "guest_Hirshfeld_moment_muB": 1.42, "segregation_energy_eV": 0.48}}, {"form": "in place of Al, 2.5 Å from the plane", "such_places_per_nm2": 3.55, "r²SCAN": {"site_without_the_guest": {"neighbours": "7 Ru at a mean 2.53 Å and 5 Al at a mean 2.97 Å", "Voronoi_volume_A3": 13.3}, "guest_to_neighbours_A": {"Ru": [2.38, 2.55, 2.55, 2.55, 2.55, 2.67, 2.67], "Al": [2.9, 2.94, 2.98, 2.98, 3.1, 3.6]}, "guest_Voronoi_volume_A3": 13.9, "largest_move_of_the_host_A": 0.1, "guest_Bader_charge_e": -0.07, "guest_Hirshfeld_moment_muB": 1.08, "segregation_energy_eV": 0.61}}, {"form": "in place of Al, 1.5 Å from the plane (the tightest site)", "such_places_per_nm2": 3.55, "r²SCAN": {"site_without_the_guest": {"neighbours": "7 Ru at a mean 2.50 Å and 5 Al at a mean 2.96 Å", "Voronoi_volume_A3": 13.0}, "guest_to_neighbours_A": {"Ru": [2.44, 2.51, 2.51, 2.52, 2.53, 2.64, 2.64], "Al": [2.81, 2.85, 2.94, 2.95, 3.16]}, "guest_Voronoi_volume_A3": 13.6, "largest_move_of_the_host_A": 0.11, "guest_Bader_charge_e": -0.12, "guest_Hirshfeld_moment_muB": 1.1, "segregation_energy_eV": 0.7}}], "lowest_form": {"segregation_energy_eV": {"r²SCAN": -0.43, "PBEsol": -0.72, "RPBE": -0.65}, "agreement": "The methods agree on the sign. In r²SCAN, PBEsol and RPBE the boundary binds the guest. They span 0.29 eV, or 40% of the largest."}, "cohesion": {"method": "The cell is parted at the weakest cut that was found for the clean boundary (others may be as weak) by 13 Å of vacuum, with a dipole correction, and relaxed. The change in the work of separation is the guest's energy on the faces less that in its lowest form at the boundary (Rice and Wang's measure), so a positive one strengthens it and a negative one embrittles it. This is ideal brittle parting, with no plasticity, and it matters only as far as the guest gathers there. r²SCAN relaxed 6 of the potential's forms on the faces.", "lab_check": "Too few measurements could be compared to pass or fail our changes to cohesion in conducting compounds. r²SCAN had the right sign for 0 of 2 guests that mechanical tests find to strengthen NiAl's boundaries, or for 2 of 2 with the guest left where the cut finds it. No other compound was checked.", "doubts": ["Some of these results are doubtful; see the notes after them."], "with_the_guest_in_its_lowest_form_on_or_just_under_either_face": {"form": "in place of Al, 2.6 Å beneath the outermost plane of a face that ends in Al", "r²SCAN": {"site_without_the_guest": {"neighbours": "8 Ru at a mean 2.59 Å and 6 Al at a mean 2.94 Å", "Voronoi_volume_A3": 13.2}, "guest_to_neighbours_A": {"Ru": [2.56, 2.57, 2.59, 2.59, 2.6, 2.6, 2.66, 2.67], "Al": [2.8, 2.87, 2.99, 2.99, 2.99, 3.06]}, "guest_Voronoi_volume_A3": 13.4, "largest_move_of_the_host_A": 0.06, "guest_Bader_charge_e": 0.06, "guest_Hirshfeld_moment_muB": 1.45, "change_in_work_function_eV": 0.03, "segregation_energy_eV": 0.05}, "PBEsol": {"guest_Hirshfeld_moment_muB": 1.24}, "RPBE": {"guest_Hirshfeld_moment_muB": 1.34}, "change_in_work_of_separation_eV_per_guest": {"r²SCAN": 0.49, "PBEsol": 0.75, "RPBE": 0.69}, "at_this_coverage": {"r²SCAN": {"J_m2": 0.09, "percent_of_the_clean_work": 2.5}}, "agreement": "The methods agree on the sign. In r²SCAN, PBEsol and RPBE it raises the work of separation of the boundary. They span 0.26 eV, or 35% of the largest."}, "with_the_guest_left_where_that_cut_finds_it": {"form": "in place of Al, 0.2 Å beyond the outermost plane of a face that ends in Al", "r²SCAN": {"site_without_the_guest": {"neighbours": "4 Ru at a mean 2.47 Å and 4 Al at a mean 2.96 Å"}, "guest_to_neighbours_A": {"Ru": [2.5, 2.5, 2.56, 2.57], "Al": [2.98, 2.99, 3.02, 3.07]}, "largest_move_of_the_host_A": 0.09, "guest_Bader_charge_e": -0.07, "guest_Hirshfeld_moment_muB": 2.01, "change_in_work_function_eV": 0.1}, "PBEsol": {"guest_Hirshfeld_moment_muB": 1.4}, "RPBE": {"guest_Hirshfeld_moment_muB": 1.67}, "change_in_work_of_separation_eV_per_guest": {"r²SCAN": 1.01, "PBEsol": 1.36, "RPBE": 1.07}, "at_this_coverage": {"r²SCAN": {"J_m2": 0.19, "percent_of_the_clean_work": 5.2}}}, "notes_on_the_results": {"doubts": ["In r²SCAN, PBEsol and RPBE, on the faces, the cell without the guest is magnetic, and the guest can change its moments."]}}, "structure": {"about": "The lowest form at the boundary, relaxed in r²SCAN, in Å, from the guest outwards. The boundary is normal to z.", "cell": [[8.949, 0.0, 0.0], [0.0, 9.433, 0.0], [0.0, 0.0, 25.033]], "atoms": "Ru 0.00 0.00 0.00; Al 0.00 0.84 2.24; Al 0.00 -2.26 1.12; Ru 1.46 0.76 -2.05; Ru -1.46 0.76 -2.05; Ru -1.47 -2.09 -0.96; Ru 1.47 -2.09 -0.96; Al 0.00 2.51 -1.16; Al -2.90 -0.04 -0.26; Al 2.90 -0.04 -0.26; Ru -1.49 2.61 0.92; Ru 1.49 2.61 0.92; Al 0.00 -1.11 -2.94; Ru -1.48 -1.15 2.83; Ru 1.48 -1.15 2.83; Al -2.97 0.82 2.24; Al 2.97 0.82 2.24; Al -2.95 -2.31 1.14; Al 2.96 -2.31 1.14; Al -2.98 2.55 -1.20; Al 2.98 2.55 -1.20; Al 2.99 -1.08 -2.94; Al -2.99 -1.08 -2.94; Al 0.00 1.86 -3.93; Al 0.00 -3.77 -2.25; Al 0.00 3.49 2.94; Ru -1.49 1.70 3.98; Ru 1.49 1.70 3.98; Ru 0.00 4.68 -0.02; Ru -1.48 -4.11 1.98; Ru 1.48 -4.11 1.98; Al 0.00 -0.24 4.82; Ru -1.49 3.71 -2.87; Ru 1.49 3.71 -2.87; Al 0.00 -3.00 3.90; Ru -4.47 0.79 -2.01; Ru -4.47 -2.05 -0.87; Ru -1.49 -0.07 -4.81; Ru 1.49 -0.07 -4.81; Ru -1.50 -2.88 -4.00; Ru 1.50 -2.88 -4.00; Ru -4.47 2.54 0.91; Al 2.99 1.85 -3.93; Al -2.99 1.85 -3.93; Al -3.00 -3.75 -2.24; Al 3.00 -3.75 -2.24; Ru -4.47 -1.16 2.81; Al -2.99 3.49 2.92; Al 2.99 3.49 2.92; Ru -2.96 4.68 -0.03; Ru 2.96 4.68 -0.03; Al -2.98 -0.24 4.81; Al 2.98 -0.24 4.81; Al -2.98 -3.00 3.89; Al 2.98 -3.00 3.89; Al 0.00 -1.90 -5.87; Ru -4.47 1.69 3.97; Ru 1.49 -2.08 5.77; Ru -1.49 -2.08 5.77; Ru -4.47 -4.12 1.95; Al 0.00 2.68 5.84; Ru -4.47 3.71 -2.88; Ru 4.47 -0.06 -4.82; Ru -1.49 2.79 -5.80; Ru 1.49 2.79 -5.80; Ru -4.47 -2.87 -4.01; Al 0.00 4.63 -4.85; Ru -1.49 4.52 4.77; Ru 1.49 4.52 4.77; Al 0.00 0.87 -6.68; Al 2.98 -1.89 -5.87; Al -2.98 -1.89 -5.87; Ru 1.49 0.75 6.71; Ru -1.49 0.75 6.71; Al -2.99 2.67 5.83; Al 2.99 2.67 5.83; Al -2.98 4.63 -4.84; Al 2.98 4.63 -4.84; Al 2.98 0.87 -6.68; Al -2.98 0.87 -6.68; Ru -4.47 -2.08 5.77; Al 0.00 -1.11 7.67; Al 0.00 -4.01 6.66; Ru 4.47 2.79 -5.80; Ru -1.49 -3.81 -6.75; Ru 1.49 -3.81 -6.75; Ru -4.47 4.52 4.77; Ru 1.49 -0.96 -7.75; Ru -1.49 -0.96 -7.75; Ru 4.47 0.74 6.71; Al 2.98 -1.11 7.67; Al -2.98 -1.11 7.67; Al 2.98 -4.01 6.65; Al -2.98 -4.01 6.65; Al 0.00 3.79 -7.70; Ru 1.49 3.59 7.70; Ru -1.49 3.59 7.70; Al 0.00 1.67 8.58; Ru 1.49 1.86 -8.55; Ru -1.49 1.86 -8.55; Ru 4.47 -3.81 -6.75; Ru 4.47 -0.96 -7.75; Al 0.00 -2.86 -8.61; Al 2.98 3.79 -7.70; Al -2.98 3.79 -7.70; Ru 1.49 -3.05 8.53; Ru -1.49 -3.05 8.53; Al 2.98 1.66 8.58; Al -2.99 1.67 8.58; Al 2.98 -2.87 -8.61; Al -2.98 -2.87 -8.61; Ru 4.47 3.59 7.69; Al 0.00 0.08 -9.60; Ru 1.49 -0.21 9.63; Ru -1.49 -0.21 9.63; Ru 4.47 1.86 -8.55; Al 2.98 0.08 -9.60; Al -2.98 0.08 -9.60; Ru 4.47 -3.04 8.52; Al 0.00 -2.17 10.30; Ru 4.47 -0.21 9.63; Al 0.00 4.60 9.59; Al 0.00 2.75 -10.27; Ru 1.49 -1.74 -10.54; Ru -1.49 -1.74 -10.54; Ru 1.49 -4.71 -9.69; Ru -1.49 -4.71 -9.69; Ru 1.49 2.72 10.46; Ru -1.49 2.72 10.47; Al 2.98 -2.17 10.30; Al -2.98 -2.17 10.30; Al 2.98 2.75 -10.27; Al 2.98 4.60 9.59; Al -2.98 2.75 -10.27; Al -2.99 4.60 9.59; Al 0.00 0.96 11.29; Ru 4.47 -1.74 -10.54; Ru 4.47 -4.71 -9.69; Ru 4.47 2.72 10.47; Al 2.98 0.96 11.29; Al -2.98 0.96 11.29; Ru 1.49 1.02 -11.62; Ru -1.49 1.02 -11.62; Al 0.00 -3.57 -11.37; Al 2.98 -3.57 -11.37; Al -2.98 -3.57 -11.37; Ru 1.49 -3.85 11.64; Ru -1.49 -3.85 11.64; Ru 4.47 1.02 -11.62; Ru 0.00 -1.13 12.50; Al 0.00 3.55 12.24; Ru 2.98 -1.13 12.50; Ru -2.98 -1.13 12.50; Ru 4.47 -3.85 11.64; Al 2.98 3.55 12.24; Al -2.98 3.55 12.24"}, "run_times": ["relaxations with the learned potential PET-MAD, which propose the guest's sites, 3 runs (128 to 156 atoms): 39 to 366 s each on 16 vCPUs (AMD EPYC).", "r²SCAN relaxation, 15 runs (128 to 156 atoms): 93 to 1,058 s each on 8 vCPUs (AMD EPYC).", "r²SCAN single point, with a search for lower electronic states, in the DFT code (128 atoms): 162 s on 16 vCPUs (AMD EPYC).", "r²SCAN single point, with a search for lower electronic states, in the DFT code, 12 runs (128 to 156 atoms): 31 to 248 s each on one H200.", "PBEsol stresses of the perfect crystal, for its lattice, in the DFT code (2 atoms): 5 s on 16 vCPUs (AMD EPYC).", "PBEsol single point, with a search for lower electronic states, in the DFT code, 6 runs (128 to 156 atoms): 16 to 105 s each on one H200.", "RPBE stresses of the perfect crystal, for its lattice, in the DFT code (2 atoms): 5 s on 16 vCPUs (AMD EPYC).", "RPBE single point, with a search for lower electronic states, in the DFT code, 5 runs (128 to 156 atoms): 16 to 101 s each on one H200.", "RPBE single point, with a search for lower electronic states, in the DFT code, 2 runs (128 to 156 atoms): 20 to 21 s each on one H100.", "r²SCAN single point, with a search for lower electronic states, in the DFT code, 8 runs (156 atoms): 37 to 160 s each on one H100.", "r²SCAN relaxation, in which at least one calculation stopped for want of memory: 240 s on 8 vCPUs (AMD EPYC).", "r²SCAN relaxation (156 atoms): 448 s on 16 vCPUs (AMD EPYC).", "r²SCAN relaxation, 9 runs (156 atoms): 19 to 75 s each on one H200.", "r²SCAN relaxation, 2 runs (156 atoms): 21 to 26 s each on one H100.", "r²SCAN single point, with a search for lower electronic states, in the DFT code (156 atoms): 3,758 s on 32 vCPUs (AMD EPYC).", "PBEsol single point, with a search for lower electronic states, in the DFT code (156 atoms): 118 s on one H100."]}